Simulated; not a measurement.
{"formula": "SrCu2Si", "space_group": "R-3m", "property": "surface energy and work function", "of": {"face": "(0 0 0 1)", "termination": "half a plane of Sr, with Cu at 2.28 Å beneath it as cut"}, "method": {"name": "r²SCAN on a slab", "program": "dft", "known_error": "In our r²SCAN tests, work functions were 0.2 eV too low on average and up to 0.7 (37 faces of 16 crystals), and five elements' mean surface energies within 21% of measurement; compounds' are untested."}, "notes": ["The surface stress is rough: in our test on one face of a metal, it went from 0.8 to 1.9 N/m with the mesh and the thickness.", "The cut leaves half of one plane on each side, and a face that ends in a whole plane can have very different values.", "The cut breaks 27.1 Sr–Cu (3.00 to 3.30 Å) and 20.3 Sr–Si (3.56 Å) bonds per nm², for the two new faces together.", "The slab is bare and stoichiometric. A learned potential (PET-OMat) chose its cut and starting positions, from which r²SCAN relaxed it. A reconstruction may have been missed, and no other thickness was tried."], "structure": {"cell": {"a": 4.131, "c": 15.863}, "sites": [["Sr", "3a", 0, 0, 0], ["Cu", "6c", 0, 0, 0.1894], ["Si", "3b", 0, 0, 0.5]], "relaxed_in": "r²SCAN", "starting_structure": "a calculated one from the Alexandria database", "slab": {"atoms": 24, "thickness_A": 15.9, "surface_cell": {"a": 4.13, "b": 7.16, "gamma": 90.0}}}, "values": {"surface_energy_J_per_m2": 0.91, "work_function_eV": 2.7, "tensile_surface_stress_averaged_over_directions_N_per_m": 0.7, "outer_atoms_move_out_from_slab_middle_A": {"Sr": -0.15}}, "ground_state": {"method": "r²SCAN", "program": "dft", "energy_above_hull_meV_per_atom": 6, "magnetic_order": "none"}, "notes_on_the_results": {"notes": ["Another cut of this face gives 0.88 J/m², as the mean of its two sides."]}, "run_times": {"this_property": ["The learned potential PET-OMat, first guess at the structure, which DFT may not use (4 atoms): 7 s on 4 vCPUs (AMD EPYC).", "The learned potential PET-OMat, screening and relaxations of candidate slabs, 3 runs (at most 112 atoms): from 28 s (1 face) to 2.5 min (13 faces) on 16 vCPUs (AMD EPYC), summing to 3.5 min.", "r²SCAN relaxation in a fixed cell, 6 runs (cell with vacuum): from 11 s (12 atoms, 81 k-points, 5 steps) to 63 s (32 atoms, 35 k-points, 5 steps) on 16 vCPUs, summing to 3.9 min.", "r²SCAN single point, 4 runs: from 30 s (12 atoms, 196 k-points, cell with vacuum) to 76 s (4 atoms, 3,724 k-points) on 4 vCPUs (Intel Xeon), summing to 3.5 min.", "r²SCAN single point, 8 runs: from 19 s (8 atoms, 1,330 k-points) to 57 s (32 atoms, 70 k-points, cell with vacuum) on 16 vCPUs (AMD EPYC), summing to 4.9 min.", "Together these used 3.5 vCPU-hours.", "These runs were for 6 cuts of its faces together."]}}